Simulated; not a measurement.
{"formula": "LiCdZn2F8", "space_group": "C2/m", "property": "orbital make-up of the electronic states", "method": {"name": "r²SCAN, with Löwdin's projections of the states", "program": "our DFT code", "known_error": "In our tests on 61 crystals, our DFT code and VASP agreed within 0.05 eV on a centre and 1 point on a share nine times in ten, but another choice of orbitals often changes a share by 10 to 60% of itself, and typically moves a centre by 0.1 eV, or by 0.3 for an early metal's d and 0.7 for a metal's p."}, "notes": ["Our DFT code projects the states on free atoms' orbitals, made orthogonal by Löwdin's method, and our own script averages over energy, so counts and shares are approximate.", "A shell's centre is the mean energy of the middle 80% of its filled states, over all its element's atoms, and its marks are the means around their 10% and 90% points. Its count includes its share of the bonds, so a formally empty shell has one too.", "What a shell has below the lowest energy that is counted, as in the 2s bands of N, O and F, is left out, so its count can be short.", "In our tests against measurement (in arXiv:1505.05245 and arXiv:2007.11150), r²SCAN put the d states of Zn and Cd 1.6 to 3.2 eV too high.", "Energies are from the Fermi level, and states are counted down to −12 eV, or −17 for Cd 4d and Zn 3d. A shell may have gaps between its marks, so its centre is a mean and needn't be a level. Weight in a distant band can pull a mark far out, and the centre too.", "Densities of states are of both spins, and are converged to about 5%, except beside narrow peaks and in dips. Those at the Fermi level are averaged over about 0.1 eV, so beside a steep edge they take in its tail.", "The rest of the states lies in shells that aren't named, such as most elements' outer s, or in no orbital, as between the atoms. Most metals' empty p shells aren't projected on, so their neighbours' counts and shares take in part of that weight.", "The remaining notes are on the crystal's structure and ground state.", "Without a U, r²SCAN can turn an insulating oxide or halide with moments into a metal.", "r²SCAN can give a metal moments that are too large, or that the real one lacks, and can choose the wrong order."], "values": {"filled_shells": {"Cd 4d": {"electrons_per_atom": 9.9, "centre_eV": -5.18, "lower_mark_eV": -6.1, "upper_mark_eV": -2.4}, "Zn 3d": {"electrons_per_atom": 9.8, "centre_eV": -3.78, "lower_mark_eV": -4.9, "upper_mark_eV": -1.2}, "F 2p": {"electrons_per_atom": 5.7, "centre_eV": -2.27, "lower_mark_eV": -4.8, "upper_mark_eV": -0.7}}, "states_at_the_fermi_level_per_eV_per_atom": 0.34, "mean_states_per_eV_per_atom_in_ranges_from_the_fermi_level": {"−1.5 to 0 eV": 1.05, "−0.3 to 0 eV": 0.36, "0 to 0.3 eV": 0.26, "0 to 1.5 eV": 0.055}, "shares_at_the_fermi_level_percent": {"F 2p": 67, "Zn 3d": 28, "Cd 4d": 4, "the rest": 1}, "states_at_the_fermi_level_per_eV_per_atom_of_its_element": {"Cd 4d": 0.18, "Zn 3d": 0.57, "F 2p": 0.35}}, "structure": {"cell": {"a": 6.874, "b": 6.593, "c": 6.327, "beta": 91.57}, "sites": [["Li", "2a", 0, 0, 0], ["Cd", "2c", 0, 0, 0.5], ["Zn", "4i", 0.5005, 0, 0.7641], ["F", "4i", 0.3057, 0, 0.0045], ["F", "4i", 0.3202, 0, 0.5091], ["F", "8j", 0.0013, 0.2094, 0.7647]], "relaxed_in": "r²SCAN", "starting_structure": "a calculated one from the Alexandria database"}, "ground_state": {"method": "r²SCAN", "program": "our DFT code", "energy_above_hull_meV_per_atom": 34, "magnetic_order": "ferromagnetic", "kind_of_order_is_decided_in_this_method": false}, "notes_on_the_results": {"notes": ["Within 1.5 eV of the Fermi level the density of states, per eV and atom and averaged over about 0.1 eV, is highest (1.77) at the lower end of that range. Within 1.5 eV of the Fermi level it is lowest (0.000) at the upper end of that range.", "The remaining notes are on the crystal's structure and ground state.", "The ground state's Fermi level lies about 0.4 eV below a gap of about 4.7 eV, with 1 hole between them for every 12 atoms."]}, "run_times": {"this_property": ["Our DFT code, r²SCAN single point with density of states (12 atoms, 384 k-points, 2,156-point k-mesh for the density of states, spin-polarised): 1.9 min on 16 vCPUs (Intel Xeon)."]}}